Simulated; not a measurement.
{"formula": "Cu5F8", "space_group": "C2/m", "property": "a calculation that gave no result", "of": {"calculation": "magnetocrystalline anisotropy", "settings": {"functional": "r2SCAN", "self-consistent": false}}, "method": {"name": "magnetocrystalline anisotropy, for the crystal as relaxed in r²SCAN+U (U = 3 eV on Cu)", "program": "dft"}, "notes": ["The remaining notes are on the crystal's structure and ground state.", "In our tests on five chlorides and bromides, the gap in r²SCAN with a U was up to 1.5 eV too narrow. We have tested no fluoride, whose gap may be several eV too narrow.", "r²SCAN+U can choose the wrong magnetic order, or give one to a crystal that really has none."], "caution": "The crystal's structure or ground state is in some doubt; see the notes after the results.", "structure": {"cell": {"a": 9.025, "b": 6.008, "c": 7.149, "beta": 126.73}, "sites": [["Cu", "2a", 0, 0, 0], ["Cu", "4h", 0, 0.2516, 0.5], ["Cu", "4i", 0.3464, 0, -0.0264], ["F", "4i", 0.1731, 0, 0.6206], ["F", "4i", 0.3273, 0, 0.3514], ["F", "8j", 0.0431, 0.2183, 0.8441]], "relaxed_in": "r²SCAN+U (U = 3 eV on Cu)", "starting_structure": "a calculated one from the Alexandria database"}, "ground_state": {"method": "r²SCAN+U", "program": "dft", "energy_above_hull_meV_per_atom": 109, "magnetic_order": "antiferromagnetic", "kind_of_order_is_decided_in_this_method": false}, "notes_on_the_results": {"notes": ["The anisotropy is not settled, since the spins' response to spin–orbit coupling comes out unstable. An unstable response may be the method's fault, or the calculated collinear order may be no minimum.", "The remaining notes are on the crystal's structure and ground state.", "The crystal's relaxation moved far from the starting structure.", "Started from a learned potential's guess instead, DFT relaxes the crystal into another form, with space group P-1 and 12.10 Å³ per atom, which is 11 meV per atom lower, and which the energy above the hull doesn't count.", "The lowest calculated mixture of competing phases rests on the fitted energy of Cu, with which that metal's compounds are usually off by 0.1 eV for each of its atoms, and seldom by over 0.3. Alloys and other metal-rich compounds of Cu are left out in r²SCAN+U, and one of them might lower the mixture.", "The magnetic order is undecided, since the lowest states are too close to rank with confidence.", "The gap depends on the order: in r²SCAN+U and on the same k-points, another state, with a net moment of 3.0 μB per formula unit, has a gap that is 0.13 eV narrower."]}, "run_times": {"this_calculation": ["r²SCAN single point with force-theorem magnetic anisotropy, stopped by an error, 3 runs (26 atoms, 60 k-points, spin-polarised): 2.1 to 5.9 min each on 16 vCPUs (AMD EPYC), summing to 10 min."]}}